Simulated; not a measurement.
{"series": "One layer on InSe, antiparallel, on a common lattice", "what_changes": "the upper layer", "about": "These values are gathered from the members' own records, and the series may have further members that aren't given here. A pair of members is compared in the methods that have both. The methods disagree on it if two put it in opposite orders, each by more than any stated margin, and it's otherwise too close to tell if one is within that margin. Signs are counted likewise. A percentage is null where the mean size is within the margin. Agreement between methods doesn't show that they're right.", "quantities": [{"quantity": "the size of the change in the potential's step between the two hollow stackings, in mV", "methods_and_checks": ["Plane-wave PAW DFT in VASP, for free-standing layers with static nuclei, each in its method's own structure. Any values in HSE06 or the RPA are instead single points on the r²SCAN+rVV10 structures. Each layer's type of structure is assumed, and it may never have been made in that form. r²SCAN+rVV10's steps are 10% off measured ones in bilayers and 20% in thicker stacks, for BN and dichalcogenides. It puts MoS₂'s above those of WS₂, MoSe₂ and WSe₂, where the one study of all four puts it lowest. Barriers, binding energies and gaps weren't checked against measurements, and the one wall's width that was is 51% too large. "], "members": [{"member": "Bi₂Se₃", "note": "Its HSE06 values are at 380 eV and 9×9 k-points, which is finer than in most cases.", "r²SCAN+rVV10": 17.7, "HSE06-D3(BJ)": 13.9}, {"member": "CdBr₂", "r²SCAN+rVV10": 12.9, "LDA": 18.1, "HSE06-D3(BJ)": 12.0}, {"member": "CdI₂-type CaCl₂", "r²SCAN+rVV10": 64.7, "LDA": 106.8, "HSE06-D3(BJ)": 62.9}, {"member": "CdI₂-type PbCl₂", "r²SCAN+rVV10": 31.6, "LDA": 51.1, "HSE06-D3(BJ)": 34.2}, {"member": "GaSe-type AlTe", "note": "Its HSE06 values are at 380 eV and 9×9 k-points, which is finer than in most cases.", "r²SCAN+rVV10": 4.3, "LDA": 28.2, "HSE06-D3(BJ)": 0.2}, {"member": "GaSe-type In₂SSe (Se–In–In–S from the bottom)", "r²SCAN+rVV10": 0.4, "LDA": 0.7, "HSE06-D3(BJ)": 0.1}, {"member": "GaSe-type In₂SSe (S–In–In–Se from the bottom)", "LDA": 14.6, "HSE06-D3(BJ)": 28.6}]}, {"quantity": "the barrier to sliding out of the lower hollow, in meV per cell"}, {"quantity": "the binding energy, in meV/Å²"}, {"quantity": "the spacing in the lower hollow, in Å", "methods_and_checks": ["Plane-wave PAW DFT in VASP, for free-standing layers with static nuclei, each in its method's own structure. Any values in HSE06 or the RPA are instead single points on the r²SCAN+rVV10 structures. Each layer's type of structure is assumed, and it may never have been made in that form. r²SCAN+rVV10's steps are 10% off measured ones in bilayers and 20% in thicker stacks, for BN and dichalcogenides. It puts MoS₂'s above those of WS₂, MoSe₂ and WSe₂, where the one study of all four puts it lowest. Barriers, binding energies and gaps weren't checked against measurements, and the one wall's width that was is 51% too large. "], "members": [{"member": "Bi₂Se₃", "note": "Its HSE06 values are at 380 eV and 9×9 k-points, which is finer than in most cases.", "r²SCAN+rVV10": 2.964, "LDA": 2.6}, {"member": "CdBr₂", "r²SCAN+rVV10": 3.189, "LDA": 2.946}, {"member": "CdI₂-type CaCl₂", "r²SCAN+rVV10": 3.077, "LDA": 2.89}, {"member": "CdI₂-type PbCl₂", "r²SCAN+rVV10": 3.013, "LDA": 2.817}, {"member": "GaSe-type AlTe", "note": "Its HSE06 values are at 380 eV and 9×9 k-points, which is finer than in most cases.", "r²SCAN+rVV10": 3.391, "LDA": 3.038}, {"member": "GaSe-type In₂SSe (Se–In–In–S from the bottom)", "r²SCAN+rVV10": 3.177, "LDA": 2.833}, {"member": "GaSe-type In₂SSe (S–In–In–Se from the bottom)", "r²SCAN+rVV10": 3.095, "LDA": 2.741}, {"member": "InSe", "r²SCAN+rVV10": 3.165, "LDA": 2.791}], "agreement": {"margin": 0.005, "all methods": {"on_each_member's_sign": {"agree": 8, "disagree": 0}, "on_each_pair's_order": {"agree": 23, "disagree": 5}}, "LDA against r²SCAN+rVV10": {"on_each_member's_sign": {"agree": 8, "disagree": 0}, "on_each_pair's_order": {"agree": 23, "disagree": 5}, "mean_difference": -0.302, "mean_absolute_difference_as_percent_of_the_mean_size": 9.6, "mean_absolute_difference_in_changes_between_members_as_percent_of_their_mean_size": 58.8}}}, {"quantity": "the gap in the hollow that is lower in r²SCAN+rVV10, in eV", "methods_and_checks": ["Plane-wave PAW DFT in VASP, for free-standing layers with static nuclei, each in its method's own structure. Any values in HSE06 or the RPA are instead single points on the r²SCAN+rVV10 structures. Each layer's type of structure is assumed, and it may never have been made in that form. r²SCAN+rVV10's steps are 10% off measured ones in bilayers and 20% in thicker stacks, for BN and dichalcogenides. It puts MoS₂'s above those of WS₂, MoSe₂ and WSe₂, where the one study of all four puts it lowest. Barriers, binding energies and gaps weren't checked against measurements, and the one wall's width that was is 51% too large. "], "members": [{"member": "Bi₂Se₃", "note": "Its HSE06 values are at 380 eV and 9×9 k-points, which is finer than in most cases.", "r²SCAN+rVV10": 1.029, "LDA": 0.582, "HSE06": 1.262}, {"member": "CdBr₂", "r²SCAN+rVV10": 2.002, "LDA": 1.602, "HSE06": 2.375}, {"member": "CdI₂-type CaCl₂", "r²SCAN+rVV10": 1.971, "LDA": 1.671, "HSE06": 2.341}, {"member": "CdI₂-type PbCl₂", "r²SCAN+rVV10": 1.734, "LDA": 1.376, "HSE06": 2.094}, {"member": "GaSe-type AlTe", "note": "Its HSE06 values are at 380 eV and 9×9 k-points, which is finer than in most cases.", "r²SCAN+rVV10": 1.341, "LDA": 1.095, "HSE06": 1.667}, {"member": "GaSe-type In₂SSe (Se–In–In–S from the bottom)", "r²SCAN+rVV10": 1.591, "LDA": 1.138, "HSE06": 1.955}, {"member": "GaSe-type In₂SSe (S–In–In–Se from the bottom)", "r²SCAN+rVV10": 1.577, "LDA": 1.163, "HSE06": 1.947}, {"member": "InSe", "r²SCAN+rVV10": 1.549, "LDA": 1.103, "HSE06": 1.892}], "agreement": {"margin": 0.02, "all methods": {"on_each_member's_sign": {"agree": 8, "disagree": 0}, "on_each_pair's_order": {"agree": 25, "disagree": 1, "too_close_to_tell": 2}}, "LDA against r²SCAN+rVV10": {"on_each_member's_sign": {"agree": 8, "disagree": 0}, "on_each_pair's_order": {"agree": 25, "disagree": 1, "too_close_to_tell": 2}, "mean_difference": -0.383, "mean_absolute_difference_as_percent_of_the_mean_size": 23.9, "mean_absolute_difference_in_changes_between_members_as_percent_of_their_mean_size": 23.4}, "HSE06 against r²SCAN+rVV10": {"on_each_member's_sign": {"agree": 8, "disagree": 0}, "on_each_pair's_order": {"agree": 27, "disagree": 0, "too_close_to_tell": 1}, "mean_difference": 0.342, "mean_absolute_difference_as_percent_of_the_mean_size": 21.4, "mean_absolute_difference_in_changes_between_members_as_percent_of_their_mean_size": 12.2}}}]}